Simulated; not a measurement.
{"film": "amorphous In–Zn oxide (In:Zn = 1:2)", "defect": "an oxygen vacancy", "method": "Plane-wave PAW DFT in VASP 6.6.1, with the potentials In_d, Ga_d_GW, Zn, O and H, at 450 eV, in a periodic amorphous cell of about 72 metal atoms, made self-consistent at the one k-point (¼, ¼, ¼). Each run begins with a rough one in PBEsol, which in a charged cell gives a BRMIX warning, as it starts from neutral atoms. Every run is a single point at a structure that r²SCAN relaxed in our DFT code, in a cell that a learned potential had quenched. A defect's structure is a minimum from a search about one site. It needn't be the lowest there, nor its charge the stable one. The cell has one defect for about 100 O, and a uniform background cancels any charge. Its O are matched to the perfect film's by the least movement, which also names any vacant site, and a distance from the defect is from the nearest of that site and its H. r²SCAN and LAK are meta-GGAs, and HSE06 is a screened hybrid. A shift is a core electron's binding energy, as XPS sees it, less its element's mean in the perfect cell. An initial-state shift has no hole, and is that of the depth of r²SCAN's 1s level, for the metals too. A shift with the hole comes from the cost in total energy of taking an electron from one atom's O 1s, In 3d, Ga 2p or Zn 2p shell and out of the cell, while the valence electrons relax, without spin, and the atoms and the other core electrons are held. That cost less the 1s level's depth is set against its mean over eight O, or two atoms of that metal, drawn at random from the perfect cell, and the difference is added to the initial-state shift. A defect's cell is aligned with the perfect one on the levels of the half of the atoms that lie furthest from the defect. The atoms described are any hydroxyl's O, the nearest metal to any H on metal and, where electrons are trapped, the nearby metal or pair of metals whose spheres gain most s electrons in r²SCAN. Beside an H, those must also match the metals that hold the electrons in our DFT code. If that leaves no O or no metal, the most changed one is added, which is that within 4 Å whose 1s level the defect moves most, up or down. In, Ga and Zn count as bonded to O within 2.65, 2.35 and 2.5 Å, and to H within 2.45, 2.2 and 2.25, and H to O within 1.3.", "film's_making": "The film is modelled by 7 cubic, periodic and stoichiometric cells of 156 atoms, with no surface and no hydrogen of their own. A learned potential cooled each from a melt, at 10 K/ps from 1,900 to 700 K, at no pressure. 1 more of this film's cells was dropped for beginning to crystallise. r²SCAN relaxed the cells to zero pressure, though a cube keeps a shear stress of about 1 GPa, and aged them: it put a vacancy (neutral, and +2) or a proton at each O, or a hydride beside each metal atom, relaxed, undid that and relaxed again, and kept any form that was over 0.04 eV lower with no O–O or metal–metal bond. A wider search can still find lower ones. A sputtered or ALD film isn't made so, and its structure may differ.", "known_errors": "An initial-state shift can have the wrong sign beside a defect: in our first 450 or so defects, r²SCAN's hole added 0.4 to 1.0 eV at a hydroxyl, and took 0.3 to 1.0 eV from a metal with trapped electrons, 0.2 ± 0.1 from a hydride's metal and 0.1 ± 0.2 from an O beside a vacancy. Beside a charged defect that was alone, with no free carriers, the shifts would be roughly 0.2 eV higher for each positive charge and lower for each negative one, which can be 100% of them, and that isn't added. The few drawn atoms leave the zero of the shifts with a hole unsure by about 0.04 eV, or 8% of a shift of 0.5 eV. In five defects' cells, a cutoff of 600 eV or four k-points moved r²SCAN's shifts by at most 0.01 eV, or 2% of their mean size. Between gases, such shifts were within about 5% of those of PySCF with all electrons, though each metal had only two or three gases. No larger cell was tried, and no second code has repeated a film.", "lab_check": "Against hydroxyls' measured O 1s shifts in eight crystalline hydroxides and oxyhydroxides, r²SCAN's were 14% (0.16 eV) off on average, mostly too small, which passes our bar of 25%. LAK's and HSE06's were 12% off. In amorphous InGaZnO₄, ZnGa₂O₄ and ZnAl₂O₄, seven separations of O 1s from a metal's line, less the same in that metal's own oxide, were 92% (0.23 eV) off in r²SCAN, which misses that bar, though the sources themselves scatter by 0.1 to 0.3 eV. The shifts of metal–metal bonds in GaSe and InSe had the right sign and were 33% too small, but are too few for a test. No shift at a vacancy or a hydride was checked.", "series": "XPS shifts: oxygen vacancies in amorphous In–Zn oxide (In:Zn = 1:2)", "cell": {"name": "cell 3, site 136", "atoms_with_no_defect": "In24 Zn48 O84", "side_Å": 12.44, "film's_density_g/cm³": 6.17}, "charge": "0", "metals_about_the_vacant_site_in_the_perfect_film": "In2Zn2", "atoms_within_4_Å_of_the_defect_or_described_below,_by_their_numbers_in_this_cell,_xyz_in_Å": "the vacant site: 0.00 0.00 0.00; Zn 36: -0.05 0.29 -1.68; In 20: 0.52 -2.00 0.21; In 16: 0.87 1.02 1.62; O 93: 1.86 -0.99 1.58; O 82: -1.55 1.59 -1.49; Zn 67: -2.38 1.32 0.30; O 151: -1.22 1.66 1.81; O 140: -1.56 -2.50 -0.33; O 149: 1.80 0.54 -2.50; O 103: -0.34 -1.18 -2.97; Zn 58: 2.57 1.68 -1.09; O 123: 1.13 3.00 -0.98; Zn 27: -3.06 -1.27 -0.64; O 95: 2.88 1.57 0.84; O 81: -3.25 -0.25 1.02; O 111: 1.04 -3.12 -1.50; Zn 38: -0.77 3.36 -1.28; Zn 46: 1.73 -1.57 -3.04; O 83: 0.81 0.56 3.74; O 74: 3.64 -1.12 -1.02", "about_this_form": ["In r²SCAN this form's highest filled level lies over the conduction edge or within 0.3 eV of it, so in a larger cell the band may take its electrons."], "atoms": [{"line": "O 1s of atom 151", "is": "the most changed O within 4 Å", "neighbours_(and_how_many_O_each_metal_has)": "Zn at 1.93 Å (4 O), Zn at 1.97 Å (4 O), Zn at 1.97 Å (4 O), In at 2.20 Å (5 O)", "from_the_defect_Å": 2.74, "in_the_perfect_film": "Zn at 1.93 Å (4 O), Zn at 1.93 Å (4 O), Zn at 1.94 Å (4 O), In at 2.22 Å (6 O)", "moved_from_there_Å": 0.12, "initial-state_shift_in_r²SCAN_eV": 0.32, "of_which_the_change_from_the_perfect_film_eV": 0.36, "shift_with_the_hole_eV": {"r²SCAN": 0.19, "LAK": 0.15, "HSE06": 0.14}}, {"line": "In 3d of atom 20", "is": "a metal with a share of the trapped electrons", "neighbours": "O at 2.11, 2.17, 2.20 and 2.20 Å; nearest metal Zn at 3.02 Å", "from_the_defect_Å": 2.08, "in_the_perfect_film": "O at 2.09, 2.14, 2.17, 2.18 and 2.20 Å; nearest metal In at 3.26 Å", "moved_from_there_Å": 0.08, "s_electrons_gained_in_r²SCAN": 0.08, "initial-state_shift_in_r²SCAN_eV": 0.45, "of_which_the_change_from_the_perfect_film_eV": 0.2, "shift_with_the_hole_eV": {"r²SCAN": -0.29, "LAK": -0.34, "HSE06": -0.35}}, {"line": "In 3d of atom 16", "is": "a metal with a share of the trapped electrons", "neighbours": "O at 2.17, 2.20, 2.23, 2.24 and 2.24 Å; nearest metal Zn at 3.17 Å", "from_the_defect_Å": 2.1, "in_the_perfect_film": "O at 2.16, 2.16, 2.19, 2.22, 2.24 and 2.27 Å; nearest metal Zn at 3.11 Å", "moved_from_there_Å": 0.08, "s_electrons_gained_in_r²SCAN": 0.05, "initial-state_shift_in_r²SCAN_eV": 0.58, "of_which_the_change_from_the_perfect_film_eV": 0.38, "shift_with_the_hole_eV": {"r²SCAN": -0.07, "LAK": -0.08, "HSE06": -0.11}}], "other_atoms_within_4_Å": {"columns": "the atom (and its neighbours), its distance from the defect in Å, its initial-state shift in r²SCAN, and the change in that from the perfect film, in eV", "rows": ["Zn 36 (3 O, was 4 O) 1.71 0.69 0.63", "O 93 (In4) 2.63 0.11 0.20", "O 82 (InZn3) 2.67 0.46 0.06", "Zn 67 (4 O) 2.74 0.12 0.11", "O 140 (In2Zn2) 2.97 0.26 0.04", "O 149 (InZn4) 3.13 -0.10 0.00", "O 103 (InZn3) 3.22 -0.12 -0.04", "Zn 58 (4 O) 3.25 -0.07 0.02", "O 123 (In2Zn2) 3.35 0.03 -0.01", "Zn 27 (4 O) 3.38 0.06 -0.02", "O 95 (In2Zn2) 3.39 0.15 0.00", "O 81 (Zn4) 3.41 -0.18 0.00", "O 111 (In2Zn2) 3.61 -0.08 -0.08", "Zn 38 (4 O) 3.68 -0.14 0.03", "Zn 46 (5 O) 3.84 -0.26 -0.03", "O 83 (In2Zn2) 3.86 0.58 -0.01", "O 74 (InZn2) 3.94 -0.32 -0.01"]}, "initial-state_shifts_in_r²SCAN_of_the_cell's_83_O": {"mean_change_from_the_perfect_film_of_the_12_within_4_Å_eV": 0.04, "greatest_eV": {"here": 0.64, "at_the_same_sites_in_the_perfect_film": 0.62}, "number_over_+0.8_eV": {"here": 0, "at_the_same_sites_in_the_perfect_film": 0}}, "mean_seconds_for_one_hole_on_16_vCPUs,_with_the_last_two_starting_from_r²SCAN's_orbitals": {"the start in PBEsol": 230, "r²SCAN": 542, "LAK": 510, "HSE06": 2275}, "run_times": ["r²SCAN ground state, with core levels and field gradients, in VASP, 2 runs (155 to 156 atoms): 632 to 725 s each on 16 vCPUs (AMD EPYC).", "single points with a core hole in r²SCAN, then LAK, then HSE06, in VASP, 3 runs (155 atoms): 3,512 to 3,602 s each on 16 vCPUs (AMD EPYC, Intel Xeon).", "LAK ground state, with core levels and field gradients, in VASP (155 atoms): 799 s on 16 vCPUs (Intel Xeon).", "HSE06 ground state, with core levels and field gradients, in VASP (155 atoms): 2,161 s on 16 vCPUs (Intel Xeon)."]}